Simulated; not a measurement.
{"title": "AsH₃(g) → AsH₂* + H*, at two bonded surface atoms (bare Al and bare N) on AlN(11-20)", "sort": "dissociative adsorption", "process": "epitaxy on AlN from the vapour, or its doping, pretreatment or contamination", "equation": "AsH₃(g) → AsH₂* + H*", "surface": "AlN(11-20): the unreconstructed a-plane. It is clean. The site is two bonded surface atoms (Al and N), which are bare. In the equation, * marks a group on the surface.", "molecules": ["arsine"], "series": [{"series": "dissociative adsorption, as the reaction changes (crystal: AlN; face: (11-20); cover of the other sites: none; at two bonded surface atoms (bare Al and bare N))", "what_changes": "the reaction", "here": "AsH₃(g) → AsH₂* + H*"}, {"series": "dissociative adsorption, as the crystal changes (reaction: AsH₃(g) → AsH₂* + H*; face: (11-20); cover of the other sites: none; site: two bonded surface atoms)", "what_changes": "the crystal", "here": "AlN, at two bonded surface atoms (bare Al and bare N)"}, {"series": "dissociative adsorption, as the face changes (reaction: AsH₃(g) → AsH₂* + H*; crystal: AlN; cover of the other sites: none)", "what_changes": "the face", "here": "(11-20), at two bonded surface atoms (bare Al and bare N)"}], "method": {"slab": "The slab has 5 atomic layers, and was built at the bulk's r²SCAN+rVV10 lattice constants. Its lowest layer is held, as is the underside's ending of H. The top's reconstruction and cover were chosen, and weren't tested against others. For this record DFT relaxed all but the 32 held atoms of the slab's 96 (Al₄₀N₄₀H₁₆), in a periodic cell of 10.75 by 9.95 Å at 90° (1.07 nm²) that is 25 Å high. Any DFT that went into making the slab beforehand, as for its lattice constants, was done in our DFT code, another plane-wave PAW code.", "dft": "Plane-wave PAW DFT in VASP 6.6.1, with a cutoff of 500 eV, a 2×2 mesh of k-points shifted from Γ by 0.5 and 0.5 of a step, Gaussian smearing of 0.02 eV and a dipole correction. Each gas is one molecule in a box, at the same cutoff. The PAW datasets are VASP's Al, As_d, H_GW and N_GW_new, whose projectors are applied in real space on slabs. Structures were converged on r²SCAN+rVV10's own forces, to 0.03 eV/Å unless a doubt says otherwise, by our optimiser, in which a learned potential only chooses the next point. Each energy is then a single point from a fresh start, with its total moment held at a whole number. Where a closed shell on a slab had orbitals that polarise easily, or a narrow gap, a start with opposed moments was tried too, and a triplet if that won, if the gap was narrow or, in r²SCAN+rVV10, if one atom had filled and empty levels close together. A molecule with a small gap was tried at other total moments. Other methods began from r²SCAN+rVV10's moments, and on a slab kept an open shell's total. The lowest state is given, and that search can miss a lower one. The values in HSE06-D3(BJ), rev-vdW-DF2 and RPBE are such single points on r²SCAN+rVV10's structures, and not those methods' own minima or saddles. RPBE has no dispersion term, so can put a state that dispersion binds, as it does a large adsorbed molecule, far too high. Short launches in RPBE start each run, seed its spins, and print the charges of r²SCAN+rVV10's orbitals, which they then hold still. Their energies and forces, of which VASP can warn, aren't used.", "search": "Paths were searched with the potential PET-MAD (PET-MAD-S 1.6, learned from r²SCAN without spin), with D3(BJ) added. From 2 choices of reacting atoms it relaxed 103 poses with the bonds half made, tried to climb from 16 of them to saddles, and drove the bonds from 10 other starts, and found 11 paths, repeats included. The choices were of these sorts: AsH₂ goes to the Al atom and H to the N atom; AsH₂ goes to the N atom and H to the Al atom. 3 of the lowest paths were then tried in DFT. The record gives one that runs downhill from the gas if there is one, and otherwise the lowest, preferring those without side reactions. Each saddle has a negative curvature in DFT, and was followed down on both sides. A lower path, or another reaction altogether, may exist. Any barrier between the gas and the path's start wasn't searched for in DFT.", "zero_point_terms": "They are harmonic, from the vibrations of 10 atoms at and around the reacting bonds, with all the others held. Each is for r²SCAN+rVV10's own states, and needn't suit a method whose value is between others. DFT's are from central differences of 0.03 Å, which soften the turning of an X–H, so that a free H₂'s or HF's reads up to about 200i cm⁻¹. "}, "known_errors": ["This sort of step missed our check against measurements. Against 3 measured activation energies of hydrides' and HCl's sticking on Si(001) and Ge(001), with zero-point terms added and the lowest of our mechanisms for each, r²SCAN+rVV10 was off by 0.33 eV on average (98% of their mean size), and too low in each. On the same structures the error was 0.26 eV (77%) in HSE06-D3(BJ), 0.21 eV (62%) in rev-vdW-DF2, 0.19 eV (57%) in RPBE. An apparent activation energy of sticking is only a rough measure of the saddle's energy from the gas. These checks, and any counts of repeated searches, are from calculations in our DFT code, another code. On our DFT code's structures for 81 cases, VASP's barriers and energies differed from that code's by a mean 0.016 eV in r²SCAN+rVV10 (1.4% of their mean size), by 0.009 eV or less in HSE06-D3(BJ) and RPBE (under 1%), and by 0.031 eV in rev-vdW-DF2 (3%). In the 38 quickest of 64 cases that were repeated whole, r²SCAN+rVV10's values differed by a median 0.013 eV (1%). But three of those searches ended with another path or site, and had values up to fourfold, or 1.5 eV, apart.", "In 94 random steps of this kind, a second search with two to four times the tries found a path more than 0.1 eV lower, or one with no barrier, in 6, where barriers averaged 1.0 eV. Six slower ones hadn't ended, and neither search can find a mechanism that wasn't among its routes.", "In our DFT code, a finer k-mesh moved barriers and reaction energies by under 0.01 eV on average (under 1%), and by 0.17 eV at most.", "Energies are electronic ones, extrapolated to no smearing, with no zero-point, thermal or entropy terms and no spin–orbit coupling. They hold for this slab and coverage, and the slab's size wasn't varied for this case."], "doubts": ["Some of these results are doubtful; see the notes after them."], "reacting_bonds": {"site_and_mechanism": "AsH₂ goes to the Al atom and H to the N atom", "bonds_to_form": ["As97–Al10", "H98–N7"], "bonds_to_break": ["As97–H98"]}, "outcome": "One saddle was found on the path.", "values": [{"quantity": "barrier", "definition": "The energy of the saddle less that of the adsorbed complex. The path itself starts 0.44 eV above the latter, and no barrier between those two was calculated.", "eV": {"r²SCAN+rVV10": 0.97, "HSE06-D3(BJ)": 1.04, "rev-vdW-DF2": 0.95, "RPBE": 0.93}, "agreement": "The slab's 3 methods with dispersion span 0.09 eV, or 9% of r²SCAN+rVV10's value.", "zero_point_term_to_add_eV": {"r²SCAN+rVV10": -0.11}}, {"quantity": "saddle's energy from the gas", "definition": "The energy of the saddle less that of the reactants apart. It's negative where the saddle lies below the gas's level.", "eV": {"r²SCAN+rVV10": 0.07, "HSE06-D3(BJ)": -0.04, "rev-vdW-DF2": 0.16, "RPBE": 0.64}, "agreement": "The slab's 3 methods with dispersion disagree on the sign, and span 0.20 eV. RPBE, without dispersion, has the same sign as r²SCAN+rVV10.", "zero_point_term_to_add_eV": {"r²SCAN+rVV10": -0.04}}, {"quantity": "reverse barrier", "definition": "The energy of the saddle less that of the path's end.", "eV": {"r²SCAN+rVV10": 1.57, "HSE06-D3(BJ)": 1.67, "rev-vdW-DF2": 1.5, "RPBE": 1.49}, "agreement": "The slab's 3 methods with dispersion span 0.17 eV, or 11% of r²SCAN+rVV10's value.", "zero_point_term_to_add_eV": {"r²SCAN+rVV10": -0.15}}, {"quantity": "adsorption energy", "definition": "The energy of the adsorbed complex less that of the reactants apart. It's negative where the gas binds, before it reacts. Only places near the reacting sites were searched.", "eV": {"r²SCAN+rVV10": -0.9, "HSE06-D3(BJ)": -1.07, "rev-vdW-DF2": -0.79, "RPBE": -0.29}, "agreement": "The slab's 3 methods with dispersion agree on the sign, and span 0.28 eV, or 31% of r²SCAN+rVV10's value. RPBE, without dispersion, has the same sign as r²SCAN+rVV10.", "zero_point_term_to_add_eV": {"r²SCAN+rVV10": 0.07}}, {"quantity": "reaction energy", "definition": "The energy of the path's end less that of the reactants apart. It's negative where the step releases energy. The product is the minimum in which this path ends, and may not be the lowest.", "eV": {"r²SCAN+rVV10": -1.5, "HSE06-D3(BJ)": -1.71, "rev-vdW-DF2": -1.34, "RPBE": -0.85}, "agreement": "The slab's 3 methods with dispersion agree on the sign, and span 0.37 eV, or 25% of r²SCAN+rVV10's value. RPBE, without dispersion, has the same sign as r²SCAN+rVV10.", "zero_point_term_to_add_eV": {"r²SCAN+rVV10": 0.12}}, {"quantity": "reaction energy to the lowest product found", "definition": "The same equation's energy, to the lowest product of a separate search over sites and conformers, which a learned potential proposed and DFT relaxed. No path to that product was calculated. This case's series take this value. Its route or site, before it relaxed: AsH₂ goes to the Al atom and H to the N atom. In it N7 is bonded to H98, Al5, Al25 and Al10; Al10 is bonded to N12, N24, N7 and As97; As97 is bonded to H99, H100, Al10 and Al6; H98 is bonded to N7.", "eV": {"r²SCAN+rVV10": -1.77, "HSE06-D3(BJ)": -2.03, "rev-vdW-DF2": -1.63, "RPBE": -1.01}, "agreement": "The slab's 3 methods with dispersion agree on the sign, and span 0.40 eV, or 23% of r²SCAN+rVV10's value. RPBE, without dispersion, has the same sign as r²SCAN+rVV10."}], "rate_constants": {"about": "log₁₀ of rates in s⁻¹ over one saddle at one site, by harmonic transition-state theory. Each takes its method's energies, and r²SCAN+rVV10's quantum vibrations of the atoms that the zero-point terms cover, with those under 50 cm⁻¹ raised to that. The spread is that of the methods with dispersion. It isn't the whole error, since tunnelling, other paths, anharmonic motion and the other atoms' entropy are left out. None is given where a barrier is too low for the theory, or from a molecule that the method binds by under 3kT. They haven't been checked against measurements, and aren't rates of growth or etching.", "tables": [{"of": "From the gas over the saddle. It's for a free site and an ideal gas at 1 Torr, and holds while adsorbed molecules mostly desorb again. None is given where they would mostly fill the site.", "rates": [{"celsius": 1100, "log10_per_second": {"r²SCAN+rVV10": 2.6, "HSE06-D3(BJ)": 3.0, "rev-vdW-DF2": 2.3, "RPBE": 0.5}, "spread_in_decades": 0.7}, {"celsius": 1350, "log10_per_second": {"r²SCAN+rVV10": 2.8, "HSE06-D3(BJ)": 3.1, "rev-vdW-DF2": 2.5, "RPBE": 1.0}, "spread_in_decades": 0.6}, {"celsius": 1600, "log10_per_second": {"r²SCAN+rVV10": 2.9, "HSE06-D3(BJ)": 3.2, "rev-vdW-DF2": 2.7, "RPBE": 1.4}, "spread_in_decades": 0.5}]}, {"of": "From the adsorbed complex over the saddle. The molecule can desorb instead, so this doesn't rank gases by how readily they react.", "rates": [{"celsius": 1100, "log10_per_second": {"r²SCAN+rVV10": 9.8, "HSE06-D3(BJ)": 9.5, "rev-vdW-DF2": 9.9, "RPBE": null}, "spread_in_decades": 0.4}, {"celsius": 1350, "log10_per_second": {"r²SCAN+rVV10": 10.3, "HSE06-D3(BJ)": 10.1, "rev-vdW-DF2": 10.4, "RPBE": null}, "spread_in_decades": 0.3}, {"celsius": 1600, "log10_per_second": {"r²SCAN+rVV10": 10.7, "HSE06-D3(BJ)": 10.5, "rev-vdW-DF2": 10.7, "RPBE": null}, "spread_in_decades": 0.2}]}, {"of": "Backwards from the path's end over the saddle.", "rates": [{"celsius": 1100, "log10_per_second": {"r²SCAN+rVV10": 7.8, "HSE06-D3(BJ)": 7.4, "rev-vdW-DF2": 8.0, "RPBE": 8.1}, "spread_in_decades": 0.6}, {"celsius": 1350, "log10_per_second": {"r²SCAN+rVV10": 8.6, "HSE06-D3(BJ)": 8.3, "rev-vdW-DF2": 8.8, "RPBE": 8.8}, "spread_in_decades": 0.5}, {"celsius": 1600, "log10_per_second": {"r²SCAN+rVV10": 9.2, "HSE06-D3(BJ)": 8.9, "rev-vdW-DF2": 9.4, "RPBE": 9.4}, "spread_in_decades": 0.5}]}]}, "notes": ["HSE06-D3(BJ)'s exact exchange is on VASP's coarser grid (PRECFOCK = Fast). "], "states": {"about": "All of these are r²SCAN+rVV10's, unless a key names another method. An atom's number is its place in the cell, and a bonded neighbour is any atom within about 1.3 times the sum of the covalent radii, which at a saddle can be a mere contact. Energies count from the surface before the step, with any arriving gas far away. An imaginary wavenumber is from DFT's curvature along a direction that the optimiser's model gave, so its size is roughly a lower limit. Stiff vibrations are the harmonic ones above 1300 cm⁻¹, of the atoms around the reacting bonds alone. A slab's gap and edges are those of the whole thin slab at its k-points, surface states and underside included, so they aren't the material's own. Those points omit Γ, so they can overstate even the slab's gap, and serve only to compare states. Where a molecule has no bound empty level, its LUMO is a state of its box. The dipole is the whole cell's, and is positive where its positive end is on top. Bader's charges are from VASP's smooth valence density, in basins that critic2 found, and in tests lay up to 0.23 e from those of our DFT code (about 6% of Si's, and 10% of H's). ", "in_order": [{"state": "the surface before the step", "is": "a minimum", "bonded_neighbours_Å": {"N7": "Al5 1.78, Al10 1.79, Al25 1.85", "Al10": "N12 1.78, N7 1.79, N24 1.85"}, "bader_charges_e": {"N7": -2.34, "Al10": 2.34}, "gap_eV": {"r²SCAN+rVV10": 4.03, "HSE06-D3(BJ)": 4.75}, "band_edges_from_the_vacuum_eV": {"r²SCAN+rVV10": {"highest_filled": -6.06, "lowest_empty": -2.03}, "HSE06-D3(BJ)": {"highest_filled": -6.55, "lowest_empty": -1.8}}, "dipole_e_Å": 0.78}, {"state": "the arriving gas", "is": "a molecule of AsH₃", "lengths_Å": {"As97–H98": 1.52}, "stiff_vibrations_per_cm": [2180, 2200, 2201], "bonded_neighbours_Å": {"As97": "H100 1.52, H99 1.52, H98 1.52", "H98": "As97 1.52"}, "bader_charges_e": {"As97": 0.73, "H98": -0.24}, "homo_lumo_gap_eV": {"r²SCAN+rVV10": 6.74, "HSE06-D3(BJ)": 6.83}}, {"state": "the adsorbed complex", "is": "a minimum off the path, the lowest that was found with the gas whole, which may lie at another site", "energy_eV": -0.9, "lengths_Å": {"As97–H98": 1.5, "As97–Al6": 2.6, "As97–N4": 3.19}, "stiff_vibrations_per_cm": [2202, 2244, 2268], "bonded_neighbours_Å": {"N4": "Al2 1.79, Al5 1.80, Al22 1.86", "Al6": "N8 1.81, N3 1.82, N20 1.88, As97 2.60", "As97": "H100 1.50, H98 1.50, H99 1.51, Al6 2.60", "H98": "As97 1.50"}, "bader_charges_e": {"N4": -2.33, "Al6": 2.36, "As97": 0.65, "H98": -0.22, "sum over the atoms from the gas": -0.01}, "gap_eV": {"r²SCAN+rVV10": 3.8, "HSE06-D3(BJ)": 4.51}, "dipole_e_Å": 1.08, "other_bonds_since_the_reactants": "Al6–As97 formed"}, {"state": "the path's start", "is": "a minimum", "energy_eV": -0.46, "lengths_Å": {"As97–Al10": 3.17, "H98–N7": 2.83, "As97–H98": 1.52}}, {"state": "the saddle", "is": "a saddle", "energy_eV": 0.07, "lengths_Å": {"As97–Al10": 2.72, "H98–N7": 1.45, "As97–H98": 1.83}, "angles_deg": {"H98–As97–Al10": 45, "As97–H98–N7": 154}, "imaginary_wavenumber_per_cm": 1158, "stiff_vibrations_per_cm": [1320, 2009, 2175], "bonded_neighbours_Å": {"N7": "Al5 1.81, Al25 1.87, Al10 1.88", "Al10": "N12 1.80, N7 1.88, N24 1.88, H98 1.91, As97 2.72", "As97": "H100 1.52, H99 1.55, H98 1.83, Al10 2.72", "H98": "As97 1.83, Al10 1.91"}, "bader_charges_e": {"N7": -2.18, "Al10": 2.37, "As97": 0.24, "H98": 0.12, "sum over the atoms from the gas": -0.21}, "gap_eV": {"r²SCAN+rVV10": 3.47, "HSE06-D3(BJ)": 4.08}, "dipole_e_Å": 0.67}, {"state": "the path's end", "is": "a minimum", "energy_eV": -1.5, "lengths_Å": {"As97–Al10": 2.47, "H98–N7": 1.02, "As97–H98": 3.37}, "stiff_vibrations_per_cm": [2150, 2165, 3436], "bonded_neighbours_Å": {"N7": "H98 1.02, Al5 1.85, Al25 1.91, Al10 1.99", "Al10": "N12 1.83, N24 1.92, N7 1.99, As97 2.47", "As97": "H99 1.52, H100 1.52, Al10 2.47", "H98": "N7 1.02"}, "bader_charges_e": {"N7": -2.05, "Al10": 2.31, "As97": -0.18, "H98": 0.42, "sum over the atoms from the gas": -0.28}, "gap_eV": {"r²SCAN+rVV10": 2.78, "HSE06-D3(BJ)": 3.38}, "dipole_e_Å": 0.45}]}, "structures": {"about": "Positions in Å of the reacting groups and the atoms that hold them, with the vacuum along +z. The slab is periodic in its plane, so two bonded atoms may be printed a cell apart. The minima and saddles are r²SCAN+rVV10's.", "the path's start": "Al5 4.64 2.59 13.30; N7 4.48 4.36 13.48; Al10 6.14 5.07 13.39; N12 6.27 6.85 13.49; N24 7.16 4.39 11.97; Al25 3.58 4.98 11.99; As97 7.26 4.03 16.17; H98 5.75 4.07 16.00; H99 7.53 4.31 14.68; H100 7.31 5.51 16.50", "the saddle": "Al5 4.64 2.55 13.28; N7 4.48 4.34 13.50; Al10 6.22 5.06 13.46; N12 6.26 6.86 13.46; N24 7.16 4.39 11.98; Al25 3.57 4.99 12.00; As97 6.41 4.25 16.05; H98 5.05 4.41 14.83; H99 7.53 4.32 14.97; H100 6.55 5.74 16.32", "the path's end": "Al5 4.65 2.51 13.30; N7 4.48 4.34 13.49; Al10 6.35 5.03 13.63; N12 6.24 6.85 13.46; N24 7.14 4.39 12.00; Al25 3.57 5.01 11.94; As97 7.03 4.27 15.87; H98 4.04 4.63 14.37; H99 8.03 3.23 15.40; H100 8.10 5.34 16.02"}, "notes_on_the_results": {"doubts": ["The path's start lies 0.44 eV above the adsorbed complex. No path up to it was converged, so a higher saddle may lie there. Or a much easier way may start from that complex."]}, "run_times": ["relaxations with the learned potential PET-MAD and D3(BJ) (96 atoms): 29 s on 8 vCPUs (Intel Xeon).", "search for the step's paths with the learned potential PET-MAD and D3(BJ) (100 atoms): 2,108 s on 16 vCPUs (AMD EPYC).", "r²SCAN+rVV10 relaxation in VASP, with the learned potential PET-MAD choosing the steps, 5 runs (96 to 100 atoms): 306 to 383 s each on 32 vCPUs (AMD EPYC, Intel Xeon).", "r²SCAN+rVV10 single point in VASP, after a rough start in RPBE, 8 runs (96 to 100 atoms): 203 to 827 s each on 32 vCPUs (AMD EPYC, Intel Xeon).", "r²SCAN+rVV10 relaxation of a molecule in VASP, with the learned potential PET-MAD choosing the steps (4 atoms): 108 s on 8 vCPUs (AMD EPYC).", "r²SCAN+rVV10 single point of a molecule in VASP, after a rough start in RPBE (4 atoms): 115 s on 8 vCPUs (AMD EPYC).", "r²SCAN+rVV10 search for saddles and their ends in VASP, with the learned potential PET-MAD choosing the steps (100 atoms): 4,715 s on 32 vCPUs (Intel Xeon).", "rev-vdW-DF2 single point of a molecule in VASP, after a rough start in RPBE (4 atoms): 38 s on 8 vCPUs (Intel Xeon).", "RPBE single point of a molecule in VASP, after a rough start in RPBE (4 atoms): 15 s on 8 vCPUs (Intel Xeon).", "HSE06-D3(BJ) single point of a molecule in VASP, after a rough start in RPBE (4 atoms): 21 s on 8 vCPUs (Intel Xeon).", "rev-vdW-DF2 single point in VASP, after a rough start in RPBE, 5 runs (96 to 100 atoms): 203 to 268 s each on 16 vCPUs (AMD EPYC, Intel Xeon).", "RPBE single point in VASP, after a rough start in RPBE, 5 runs (96 to 100 atoms): 190 to 210 s each on 16 vCPUs (AMD EPYC, Intel Xeon).", "HSE06-D3(BJ) single point in VASP, after a rough start in RPBE, 5 runs (96 to 100 atoms): 736 to 1,207 s each on 32 vCPUs (AMD EPYC, Intel Xeon).", "r²SCAN+rVV10 force constants by finite differences in VASP, 4 runs (96 to 100 atoms): 3,802 to 8,043 s each on 32 vCPUs (AMD EPYC).", "r²SCAN+rVV10 force constants by finite differences in VASP (4 atoms): 520 s on 8 vCPUs (Intel Xeon).", "search for the lowest product with the learned potential PET-MAD and D3(BJ) (100 atoms): 208 s on 16 vCPUs (Intel Xeon)."]}